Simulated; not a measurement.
{"formula": "Dy4Si2O7S3", "space_group": "I4_1/amd", "property": "Bader charges", "method": {"name": "r²SCAN, with Bader's analysis of the density", "program": "our DFT code", "known_error": "In our tests on ten compounds of lanthanides with 4f in the core, our DFT code's charge on the lanthanide was 0.03 to 0.08 e higher than VASP's, and no other element's differed by more."}, "notes": ["Sites are numbered by element in the order of the structure's list, and are given only where an element's atoms differ by 0.05 e or more.", "A Bader charge is not an oxidation state: in a salt it's usually smaller, and in an alloy it also counts how the atoms share the space.", "Our own script averages the atoms' charges, and gives any maximum of the density on a bond between two like atoms of a non-metal or metalloid to those atoms.", "The remaining notes are on the crystal's structure and ground state.", "Dy is calculated as trivalent, with its 4f electrons held in the core, so their moment and levels are left out. Its PAW file is pslibrary's, regenerated with an added f projector that was set by agreement with VASP.", "The gap in r²SCAN is usually too narrow, but the 4f levels that are left out, above all Pr's and Tb's, can really lie inside a wide gap, and make the real one narrower still."], "structure": {"origin_choice": 2, "cell": {"a": 11.644, "c": 13.615}, "sites": [["Dy", "16g", 0.1722, 0.4222, 0.875], ["Dy", "16h", 0, 0.0134, 0.3408], ["Si", "16h", 0, 0.1247, 0.0961], ["O", "8e", 0, 0.25, 0.1484], ["O", "16h", 0, 0.0173, 0.1738], ["O", "32i", 0.1228, 0.1087, 0.0416], ["S", "4a", 0, 0.75, 0.125], ["S", "4b", 0, 0.25, 0.375], ["S", "16f", 0.3535, 0, 0]], "relaxed_in": "r²SCAN", "starting_structure": "a measured one from the Crystallography Open Database"}, "values": {"mean_charges_e": {"Dy": 2.15, "Si": 3.32, "O": -1.61, "S": -1.32}, "charges_of_unlike_sites_e": {"O1": -1.71, "O2": -1.58, "O3": -1.6}, "mean_basin_volumes_Å3": {"Dy": 14.0, "Si": 2.7, "O": 13.0, "S": 26.1}}, "ground_state": {"method": "r²SCAN", "program": "our DFT code", "energy_above_hull_meV_per_atom": 0, "magnetic_order_without_4f_moments": "none"}, "run_times": {"this_property": ["Our DFT code, r²SCAN single point with Bader charges (64 atoms, 75 k-points): 60 s on 16 vCPUs (AMD EPYC)."]}}